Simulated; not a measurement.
{"formula": "CuZnS2", "space_group": "R3m", "property": "plasma frequency and Fermi velocity", "method": {"name": "r²SCAN", "program": "The DFT code and BoltzTraP2 26.3.1", "known_error": "In our tests on 28 metals, its plasma frequencies missed the measured ones by 13% in the median and were mostly too high, most of all in the magnets Fe and FeSn, at 1.7 and 2.6 times the measured."}, "notes": ["BoltzTraP2 interpolated the bands from 290 irreducible k-points. The sums over the Fermi surface are at 300 K, without spin–orbit coupling. The plasma frequency is Drude's, unscreened. All electrons are taken to have one mean free path λ, which isn't calculated. Correlations that make electrons heavier are left out."], "values": {"plasma_frequency_eV": 3.69, "rms_fermi_velocity_1e5_m_per_s": 4.56, "resistivity_times_mean_free_path_1e-16_ohm_m2": 17.0, "lowest_plasma_frequency_eV": 3.13, "highest_plasma_frequency_eV": 3.94, "resistivity_times_mean_free_path_along_best_axis_1e-16_ohm_m2": 14.7, "resistivity_times_mean_free_path_along_worst_axis_1e-16_ohm_m2": 24.2}, "structure": {"cell": {"a": 3.719, "c": 18.411}, "sites": [["Cu", "3a", 0, 0, 0], ["Zn", "3a", 0, 0, 0.4973], ["S", "3a", 0, 0, 0.3711], ["S", "3a", 0, 0, 0.8754]], "relaxed_in": "r²SCAN", "starting_structure": "a calculated one from the Alexandria database"}, "ground_state": {"method": "r²SCAN", "program": "dft", "energy_above_hull_meV_per_atom": 47, "magnetic_order": "none"}, "notes_on_the_results": {"notes": ["The plasma frequency is 3.94 eV in the ab plane and 3.13 along c, with a root mean square of 3.69. On their own k-mesh, these sums have 0.46 states per eV and atom at the Fermi level.", "The resistivity times λ is 14.7 × 10⁻¹⁶ Ω m² in the ab plane and 24.2 along c, with a harmonic mean of 17.0."]}, "run_times": {"this_property": ["r²SCAN single point with band energies, 3 runs (4 atoms, 784 k-points): from 11 s (bands at 132 k-points) to 16 s (bands at 290 k-points) on 4 vCPUs (AMD EPYC), summing to 42 s.", "BoltzTraP2, band interpolation and Boltzmann transport, 2 runs (4 atoms, 4 bands): 3 s (132 irreducible k-points) and 4 s (290 irreducible k-points) on 4 vCPUs (AMD EPYC).", "Together these used 3.3 vCPU-minutes."]}}